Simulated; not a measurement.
{"formula": "C6H14O9", "space_group": "C2/c", "property": "electric field gradients and quadrupole couplings", "method": {"name": "r²SCAN+rVV10", "program": "dft", "known_error": "In our tests on 74 crystals, 83 quadrupole couplings of various elements lay typically 10% from the measured ones, and within 25% four times in five, though small ones can be far off."}, "notes": ["The gradients are for atoms at rest. Vzz is the tensor's principal value of largest size. A coupling is the size of eQVzz/h, for the isotope's tabulated quadrupole moment Q (Stone, IAEA, INDC(NDS)-0833, 2021). A site's number counts its element's sites in the structure's order.", "Our tests had no ²H. Where water or a CH₃, NH₃ or NH₄ group turns, a measured coupling is an average, and can be far smaller.", "The remaining notes are on the crystal's structure and ground state.", "In a crystal of molecules, the gap in r²SCAN+rVV10 was typically 35 to 45% narrower than by G₀W₀ in our tests."], "caution": "Some of these results are doubtful; see the notes after them.", "values": {"sites": {"C1": {"Vzz_1e21_V_per_m2": -1.18, "asymmetry": 0.9}, "C2": {"Vzz_1e21_V_per_m2": -3.87, "asymmetry": 0.71}, "C3": {"Vzz_1e21_V_per_m2": -1.05, "asymmetry": 0.93}, "H1": {"Vzz_1e21_V_per_m2": 2.69, "asymmetry": 0.28, "isotope": "2H", "quadrupole_coupling_size_MHz": 0.186, "highest_NQR_line_MHz": 0.152}, "H2": {"Vzz_1e21_V_per_m2": 2.92, "asymmetry": 0.25, "isotope": "2H", "quadrupole_coupling_size_MHz": 0.202, "highest_NQR_line_MHz": 0.164}, "H3": {"Vzz_1e21_V_per_m2": 2.71, "asymmetry": 0.04, "isotope": "2H", "quadrupole_coupling_size_MHz": 0.187, "highest_NQR_line_MHz": 0.142}, "H4": {"Vzz_1e21_V_per_m2": 2.69, "asymmetry": 0.03, "isotope": "2H", "quadrupole_coupling_size_MHz": 0.186, "highest_NQR_line_MHz": 0.141}, "H5": {"Vzz_1e21_V_per_m2": 3.58, "asymmetry": 0.1, "isotope": "2H", "quadrupole_coupling_size_MHz": 0.247, "highest_NQR_line_MHz": 0.192}, "H6": {"Vzz_1e21_V_per_m2": 2.73, "asymmetry": 0.04, "isotope": "2H", "quadrupole_coupling_size_MHz": 0.189, "highest_NQR_line_MHz": 0.143}, "H7": {"Vzz_1e21_V_per_m2": 2.75, "asymmetry": 0.03, "isotope": "2H", "quadrupole_coupling_size_MHz": 0.19, "highest_NQR_line_MHz": 0.144}, "O1": {"Vzz_1e21_V_per_m2": -13.0, "asymmetry": 0.82, "Vzz_axis": "at 90° to the line to its nearest atom, an H", "isotope": "17O", "quadrupole_coupling_size_MHz": 8.02, "highest_NQR_line_MHz": 2.19}, "O2": {"Vzz_1e21_V_per_m2": 26.9, "asymmetry": 0.7, "Vzz_axis": "towards a neighbouring O", "isotope": "17O", "quadrupole_coupling_size_MHz": 16.6, "highest_NQR_line_MHz": 4.62}, "O3": {"Vzz_1e21_V_per_m2": 27.5, "asymmetry": 0.75, "Vzz_axis": "towards a neighbouring O", "isotope": "17O", "quadrupole_coupling_size_MHz": 17.0, "highest_NQR_line_MHz": 4.7}, "O4": {"Vzz_1e21_V_per_m2": 27.5, "asymmetry": 0.89, "Vzz_axis": "towards a neighbouring O", "isotope": "17O", "quadrupole_coupling_size_MHz": 17.0, "highest_NQR_line_MHz": 4.58}, "O5": {"Vzz_1e21_V_per_m2": 28.2, "asymmetry": 0.9, "Vzz_axis": "along a (towards a neighbouring O)", "isotope": "17O", "quadrupole_coupling_size_MHz": 17.4, "highest_NQR_line_MHz": 4.69}}}, "structure": {"cell": {"a": 7.261, "b": 9.096, "c": 13.699, "beta": 92.72}, "sites": [["C", "8f", 0.057, 0.042, 0.401], ["C", "8f", 0.1437, 0.0137, 0.0777], ["C", "8f", 0.1838, 0.0455, 0.9715], ["H", "8f", 0.0279, 0.4967, 0.8321], ["H", "8f", 0.0669, 0.2643, 0.6692], ["H", "8f", 0.0814, 0.0114, 0.3257], ["H", "8f", 0.083, 0.1595, 0.4099], ["H", "8f", 0.1111, 0.3101, 0.2578], ["H", "8f", 0.1645, 0.1634, 0.9601], ["H", "8f", 0.1723, 0.4804, 0.04], ["O", "4e", 0, 0.3705, 0.25], ["O", "8f", 0.0607, 0.4075, 0.8717], ["O", "8f", 0.1543, 0.1839, 0.6872], ["O", "8f", 0.1995, 0.1341, 0.5904], ["O", "8f", 0.244, 0.106, 0.1453]], "relaxed_in": "r²SCAN+rVV10", "starting_structure": "a measured one from the Crystallography Open Database"}, "ground_state": {"method": "r²SCAN+rVV10", "program": "dft", "energy_above_hull_meV_per_atom": 511, "magnetic_order": "none"}, "notes_on_the_results": {"notes": ["By Löwdin's projections, O3's p orbital along the axis of Vzz holds 1.06 electrons, and the two across it 1.79 each on average; O4's p orbital along the axis of Vzz holds 1.02 electrons, and the two across it 1.73 each on average; O5's p orbital along the axis of Vzz holds 1.01 electrons, and the two across it 1.73 each on average. These counts move charge from anions to cations, so they compare only between sites with like neighbours, and to about 0.03 electron. In our tests such counts followed large changes of a gradient, but not always those of about 10%.", "Where the asymmetry is near 1, Vzz's sign and axis say little.", "The remaining notes are on the crystal's structure and ground state.", "Its volume ends 5% smaller than in the measured structure from which it began. The calculation leaves out thermal and zero-point expansion."]}, "run_times": {"this_property": ["r²SCAN+rVV10 single point with electric field gradients (58 atoms, 100 k-points): 17 s on 16 vCPUs (AMD EPYC).", "r²SCAN+rVV10 single point (58 atoms, 100 k-points): 18 s on 16 vCPUs (AMD EPYC).", "Together these used 9.3 vCPU-minutes."]}}